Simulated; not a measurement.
{"step": "cyclo[CH(SiH3)CHCHCHCH]* → (Cp)* + SiH3*", "abbreviations": {"Cp": "cyclopentadienyl, C5H5"}, "face": "Mo₅Si₃(110)", "about": "Part of a network of reactions for the thermal atomic layer deposition of Mo5Si3 on itself. The slab was cut from the crystal at rev-vdW-DF2's lattice (a = 9.661, c = 4.905 Å), and is 6.8 Å thick, with its lowest 39% of atoms held and Si outermost. In rev-vdW-DF2 it had the lowest surface energy of 18 endings of 3 low-index faces that aren't polar, each in its smallest cell, at chemical potentials midway between those of the film's equilibria with its two neighbouring solids. In rev-vdW-DF2's tests of this slab with Cl, CO and an adatom, a finer k-mesh than the energies' moved an energy of adsorption by up to 0.01 eV (0.7%), a wider cell (where the site was the same) by 0.010 eV (0.5%), and more held layers by 0.11 eV (5.8%), where the percentages are of those energies' mean size.", "method": "Plane-wave PAW DFT in our DFT code. rev-vdW-DF2 made the structures and vibrations, from starts that learned potentials proposed, and r²SCAN+rVV10, optB88-vdW and RPBE are single points on those structures. optB88-vdW is close kin to rev-vdW-DF2, so their agreement shows little, and RPBE has no dispersion, so it binds large fragments too weakly. A star marks what is adsorbed. Each fragment is alone in its cell on a clean face, where a film that grows is crowded and rough. Energies are electronic, with no zero-point energy unless they say so. The slab is Mo30Si24, with its lowest 21 atoms held, in a cell of 1.01 nm² by 25 Å, with a dipole correction. Its k-mesh is 2×2 shifted for structures and 3×3 for energies, which are extrapolated from a Gaussian smearing of 0.2 eV. Each energy had a search for lower electronic states. rev-vdW-DF2's also tested for a magnet, and the other methods have spin only where it found one. Wavenumbers are with the slab held still, so by the reduced mass the stretch of a bond to one of its atoms is too low, by up to about half where that atom is much the lighter. Reactants and products are each at their lowest found, and apart, from runs that aren't among those timed here. For a metal complex that any cycle doses, a whole silane, H2, O2, O3 and N2O, that is only among the forms in which it lands from the gas. Free molecules and solids were relaxed in rev-vdW-DF2 too, in cells and meshes of their own, and each method has one cutoff for them and the slab. Atoms count as bonded within 1.22 times the sum of their covalent radii plus 0.1 Å, and hollows of different stacking aren't told apart.", "search": "The learned potential PET-MAD began 18 scans and 40 guesses with the bonds half made, and refined the lowest, which it also tried at 24 other places. Another learned potential climbed from 32 copies of the lowest tops. DFT tried 2 of the lowest paths, and a lower one may exist. Moves between sites and conformers are taken to be faster than the step. One calculator jumped between all these structures, which is the likely cause of any warning on its trajectory's energy.", "known_errors": ["Against 15 barriers of small molecules on Ru, Rh, Ir and NiAl, derived from measurements (three are those of functionals that match molecular beams, one of them RPBE), the mean absolute error was 0.41 eV (46% of the mean size) in rev-vdW-DF2, 0.50 (55%) in r²SCAN+rVV10, 0.35 (39%) in optB88-vdW and 0.16 (18%) in RPBE. On average rev-vdW-DF2 put the 7 from the gas 0.56 eV (77%) too low, the 5 splittings on the surface 0.29 eV (31%) too low and the 3 recombinations 0.28 eV (22%) too high. In rev-vdW-DF2, 29 differences between them of over 0.2 eV (0.87 on average) were 58% off, and 86% had the right sign. So rev-vdW-DF2 missed our pass mark (0.2 eV and 25%, with differences under 50% off and 85% right in sign). RPBE met it. Trends between faces are barely tested. No measured case had a halogen, a precursor or a large ligand, or was on Mo or a silicide.", "A random 162 steps were searched again on PET-MAD alone, about three times as hard and from another seed. In rev-vdW-DF2 its top was over 0.1 eV lower (about 14% of a typical barrier) in 24, and that much higher in 11. Only 10 of the lower ones were converged saddles that lead to the products, and those were at most 0.5 eV lower.", "As a test of the program alone, VASP made r²SCAN+rVV10 single points on the same structures for 1099 steps of smaller fragments without spin. Its barriers differed from our DFT code's by a mean 0.004 eV (0.6% of their mean size), and by at most 0.03."], "outcome": "The top is a saddle that was converged on DFT's forces, with a negative curvature along its mode. DFT relaxations from its two sides gave the structures before and after it. Those could stop at 0.05 eV/Å, so either may be a shelf and no true minimum.", "top_above_the_reactants_eV": {"rev-vdW-DF2": 1.12, "r²SCAN+rVV10": 1.21, "optB88-vdW": 1.17, "RPBE": 1.13, "range": "0.09 eV, 8% of their mean size (0.09 eV without RPBE)"}, "top_above_the_free_molecule_eV": {"rev-vdW-DF2": -0.65, "r²SCAN+rVV10": -0.75, "optB88-vdW": -0.47, "RPBE": 0.74, "range": "1.49 eV, 228% of their mean size (0.28 eV without RPBE)", "signs": "differ, but only by RPBE's"}, "reaction_energy_eV": {"rev-vdW-DF2": -0.35, "r²SCAN+rVV10": -0.29, "optB88-vdW": -0.39, "RPBE": -0.36, "range": "0.10 eV, 29% of their mean size (0.10 eV without RPBE)", "signs": "agree"}, "rates": {"about": "By transition-state theory, at kT/h over the highest in free energy of the top and the two sides, with no tunnelling, diffusion or count of equivalent paths. Where two fragments meet, a constant is per site, and is to be multiplied by both coverages. The adsorbate's atoms vibrate harmonically on a rigid slab, with imaginary modes and those under 50 cm⁻¹ raised to that, which understates the entropy of what is loosely bound.", "°C": [200, 300, 400], "forward": {"rev-vdW-DF2_zero_point_change_to_the_top_eV": -0.08, "rev-vdW-DF2_prefactor_over_the_top_at_300_°C_per_s": "3.1e+13", "log10_rate_constant_per_s": {"rev-vdW-DF2": [2.3, 4.4, 5.8], "r²SCAN+rVV10": [1.5, 3.6, 5.2], "optB88-vdW": [1.9, 4.0, 5.5], "RPBE": [2.3, 4.3, 5.8], "range": [0.8, 0.8, 0.6], "range_without_RPBE": [0.8, 0.8, 0.6]}}, "backward": {"rev-vdW-DF2_zero_point_change_to_the_top_eV": -0.09, "rev-vdW-DF2_prefactor_over_the_top_at_300_°C_per_s": "6.3e+12", "log10_rate_constant_per_s": {"rev-vdW-DF2": [-1.9, 0.7, 2.5], "r²SCAN+rVV10": [-2.2, 0.5, 2.3], "optB88-vdW": [-2.9, -0.1, 1.9], "RPBE": [-2.1, 0.6, 2.4], "range": [1.0, 0.8, 0.6], "range_without_RPBE": [1.0, 0.8, 0.6]}}, "from_the_gas": {"about": "Of an ideal gas that is trapped at every collision, and then either leaves or takes this step, on 15 sites a nm².", "collisions_per_site_and_s_at_10_Pa": [8200.0, 7500.0, 6900.0], "log10_chance_per_collision": {"rev-vdW-DF2": [0.0, -0.2, -0.6], "r²SCAN+rVV10": [0.0, 0.0, -0.2], "optB88-vdW": [-0.5, -1.2, -1.8], "RPBE": [-13.1, -11.8, -10.9], "range": [13.1, 11.8, 10.7], "range_without_RPBE": [0.5, 1.2, 1.6]}}}, "in_rev-vdW-DF2": {"apart": {"cyclo[CH(SiH3)CHCHCHCH]*": "Si to 2 Mo; H to 1 Mo and 1 Si; H to 1 Mo; C to 1 Si (×2)", "(Cp)*": "C to 1 Si (×2); C to 1 Mo", "SiH3*": "Si to 2 Mo; H to 1 Mo"}, "along_the_path": {"before": {"eV_against_the_top_on_the_structures_mesh": -1.07, "parting_Si1–C5_Å": 1.94, "bonded": "Si to 2 Mo; H to 1 Mo and 1 Si; H to 1 Mo; C to 1 Si (×2)"}, "top": {"eV_against_the_top_on_the_structures_mesh": 0.0, "parting_Si1–C5_Å": 2.87, "bonded": "Si to 2 Mo and 1 Si; H to 1 Mo and 1 Si; H to 1 Mo; C to 1 Si (×2)"}, "after": {"eV_against_the_top_on_the_structures_mesh": -0.53, "parting_Si1–C5_Å": 3.77, "bonded": "Si to 2 Mo and 1 Si; H to 1 Mo (×2); C to 1 Si (×2)"}}, "at_the_top": {"bonds_to_the_slab_Å": {"Si1–Mo(s)": [2.4, 2.48], "Si1–Si(s)": [2.79], "H2–Si(s)": [1.78], "H2–Mo(s)": [1.84], "H3–Mo(s)": [1.86], "C11–Si(s)": [1.96], "C13–Si(s)": [2.02]}, "own_bonds_Å": {"Si1–H3": 1.65, "Si1–H4": 1.5, "C5–C7": 1.41, "C7–C9": 1.38, "C9–C11": 1.48, "C5–C13": 1.47, "C11–C13": 1.55}, "bader_charge_e": -1.39, "bader_charges_e": {"Si1": 1.14, "C5": -0.09, "C7": -0.02, "C9": -0.05, "C11": -0.54, "C13": -0.47}, "work_function_eV": {"clean": 4.92, "with_it": 3.98}, "d_band_centre_of_the_bonded_atoms_when_clean_eV": -0.32, "largest_move_of_a_slab_atom_Å": 0.19, "wavenumbers_cm-1": "177i 64 96 155 173 204 274 332 352 453 489 512 565 622 640 684 695 720 758 793 853 890 914 940 976 1020 1051 1080 1155 1175 1214 1285 1372 1380 1426 1439 2109 2929 2991 3088 3105 3114", "structure_Å": "Si1 0.00 0.00 1.00; H2 -1.52 -1.15 0.65; H3 1.58 0.46 0.97; H4 -0.54 0.64 2.24; C5 0.14 -2.45 2.49; H6 -0.44 -1.67 2.99; C7 1.54 -2.58 2.55; H8 2.24 -1.78 2.82; C9 1.92 -3.86 2.21; H10 2.94 -4.24 2.18; C11 0.72 -4.69 1.91; H12 0.61 -5.57 2.58; C13 -0.46 -3.70 2.01; H14 -1.33 -4.06 2.58; Si(s) -1.40 1.45 -0.93; Mo(s) 1.47 0.72 -0.87; Mo(s) -0.60 -1.29 -0.94; Si(s) -2.93 -2.04 0.02; Si(s) 0.81 -5.34 0.06; Si(s) -1.08 -3.70 0.09"}}, "doubts": ["Some of these results are doubtful; see the notes after them."], "notes_on_the_results": {"doubts": ["On PET-MAD the molecule broke as it landed in 26 of 112 tries, so it probably also has a faster way to split than this one."]}, "run_times": ["a search for a fragment's poses with the learned potential PET-MAD (68 atoms): 854 s on 16 vCPUs (AMD EPYC).", "a search for a step's saddles with the learned potential PET-MAD (68 atoms): 945 s on 16 vCPUs (Intel Xeon).", "rev-vdW-DF2 search for a saddle and its ends in our DFT code, with the learned potential PET-MAD choosing the steps, 2 runs (68 atoms): 406 to 455 s each on 16 vCPUs (AMD EPYC, Intel Xeon).", "rev-vdW-DF2 relaxation of a slab in our DFT code (54 atoms): 20 s on 16 vCPUs (AMD EPYC).", "rev-vdW-DF2 single point on a slab in our DFT code, with a search for lower electronic states, 3 runs (54 to 68 atoms): 17 to 187 s each on 16 vCPUs (AMD EPYC, Intel Xeon).", "r²SCAN+rVV10 single point on a slab in our DFT code, with a search for lower electronic states, 2 runs (54 to 68 atoms): 51 to 91 s each on 16 vCPUs (AMD EPYC).", "optB88-vdW single point on a slab in our DFT code, with a search for lower electronic states, 2 runs (54 to 68 atoms): 41 to 116 s each on 16 vCPUs (Intel Xeon).", "RPBE single point on a slab in our DFT code, with a search for lower electronic states, 2 runs (54 to 68 atoms): 35 to 41 s each on 16 vCPUs (Intel Xeon).", "searches for saddles and their ends with a learned potential, and not DFT (68 atoms): 28 s on one shared H100.", "rev-vdW-DF2 force constants of an adsorbate by finite differences in our DFT code, 3 runs (68 atoms): 238 to 600 s each on 16 vCPUs (AMD EPYC, Intel Xeon)."]}